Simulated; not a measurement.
{"formula": "Pb2ReO5", "space_group": "P2/c", "property": "relaxed structure and formation energy", "method": {"name": "r²SCAN", "program": "dft", "known_error": "On oxides and halides in our tests, it missed measured formation enthalpies by 0.07 eV per atom and volumes by 1% on average. Its competing phases and elements may have used any of our builds. Put on one zero, their energies agreed within 0.13 meV per atom in nine of ten, but about one magnetic run in fifty ended in another state."}, "notes": ["A learned potential took the relaxation's first steps, and DFT finished it. No distortion of lower symmetry was looked for, except any that an order of spins or orbitals brings, so the crystal may be unstable against one.", "The values with spin–orbit coupling rest on a further run, with no atom moved and the spins started along c. All the others leave it out. In our tests on four compounds of Pb, formation energies lay 0.12 eV per atom below measured enthalpies on average without the coupling, and 0.03 below with it.", "The hull is built from a list of measured and predicted phases of these elements, in the same method. Most of those were relaxed by a learned potential and then loosely by DFT, which in a few left the potential's cell as it was.", "In our tests the cohesive energies of 22 transition metals missed by 0.4 eV per atom on average, and a compound carries its elements' errors in proportion.", "Without spin–orbit coupling, which lowers free atoms of Tl, Pb, Bi and Po, the cohesive energy is too high.", "A label such as Pb1 counts that element's sites, in the structure's order.", "The formation energy is relative to fcc Pb, hcp Re and O₂ molecules.", "Our list of phases has no other structure of this formula, so none was compared.", "Its gap is called direct or indirect in the zone of the magnetic cell, which is twice as large as the crystal's primitive cell and folds its bands.", "Its band edges weren't searched for again with spin–orbit coupling, so its gap with that may be too wide. Its two gaps alone don't show whether spin–orbit coupling has inverted the bands.", "The magnetic orders were compared without spin–orbit coupling, which is strong on Re, and can change which is lowest.", "r²SCAN can choose the wrong magnetic order, or give one to a crystal that really has none."], "caution": "Some of these results are doubtful; see the notes after them.", "values": {"formation_energy_eV_per_atom": -1.504, "energy_above_hull_meV_per_atom": 30, "cohesive_energy_eV_per_atom": 4.93, "band_gap_eV": 0.24, "gap_is_direct": false, "least_direct_gap_eV": 0.32, "density_g_per_cm3": 9.83, "volume_Å3_per_atom": 14.38, "magnetic_order": "antiferromagnetic", "kind_of_order_is_decided_in_this_method": true, "net_moment_μB_per_formula_unit": 0.0, "formation_energy_with_spin_orbit_eV_per_atom": -1.424, "band_gap_with_spin_orbit_eV": 0.14, "dimensions_of_bonding": 3, "is_polar": false, "nearest_neighbours_Å": {"Re–O": 1.8, "Pb–O": 2.25}, "neighbours": {"Pb1": "6 O at 2.25 to 2.84 Å [1 more O at 3.08 Å]", "Pb2": "8 O at 2.34 to 3.14 Å [2 more O at 3.57 to 3.58 Å]", "Re": "6 O at 1.80 to 2.06 Å [ReO₆ octahedron, uneven bonds, angles 83 to 97°]", "O1": "2 Re at 1.93 Å (149° apart)", "O2": "2 Re at 1.98 Å (139° apart) and 2 Pb at 2.90 Å", "O3": "1 Re at 1.90 Å and 3 Pb (1 at 2.34, 1 at 2.57 and 1 at 2.60 Å)", "O4 and O5": "1 Re at 1.88 to 2.06 Å and 3 Pb (2 at 2.25 to 2.51 and 1 at 2.84 to 3.00 Å)", "O6": "1 Re at 1.80 Å and 2 Pb at 2.46 and 2.71 Å"}, "shortest_distances_of_other_pairs_Å": {"Pb–Re": 3.5, "Pb–Pb": 3.6, "Re–Re": 3.7}, "lowest_mixture_of_other_formulas": [{"formula": "PbReO4", "space_group": "Cmcm", "share_of_atoms": 0.75, "formation_energy_eV_per_atom": -1.628, "structure_is_by_analogy": true}, {"formula": "PbO", "space_group": "P4/nmm", "share_of_atoms": 0.25, "formation_energy_eV_per_atom": -1.248, "structure_is_from": "the Materials Project"}], "energy_above_that_mixture_meV_per_atom": 30}, "structure": {"cell": {"a": 7.43, "b": 5.735, "c": 10.798, "beta": 90.99}, "sites": [["Pb", "4g", 0.0833, 0.2492, 0.0863], ["Pb", "4g", 0.4017, 0.2488, 0.4223], ["Re", "4g", 0.2507, 0.2653, 0.748], ["O", "2e", 0, 0.8244, 0.25], ["O", "2f", 0.5, 0.6126, 0.25], ["O", "4g", 0.1852, 0.4263, 0.2943], ["O", "4g", 0.2055, 0.3937, 0.5716], ["O", "4g", 0.2836, 0.1465, 0.9091], ["O", "4g", 0.3236, 0.0057, 0.6692]], "relaxed_in": "r²SCAN", "before_relaxation": {"source": "a calculated one from the Open Quantum Materials Database", "space_group": "C2/c", "cell": {"a": 12.833, "b": 5.683, "c": 7.434, "beta": 123.12}, "sites": [["Pb", "8f", 0.166, 0.4992, 0.0019], ["Re", "4a", 0, 0, 0], ["O", "4e", 0, 0.1133, 0.25], ["O", "8f", 0.0556, 0.2962, 0.631], ["O", "8f", 0.1718, 0.1164, 0.1301]]}}, "notes_on_the_results": {"notes": ["The crystal's relaxation began in space group C2/c with 16 atoms in the primitive cell, and didn't keep that symmetry.", "Through its 6 O, Pb1 shares edges with 6 Pb and 1 Re, and corners with 1 Pb (Pb–O–Pb 129°) and 4 Re. Through its 8 O, Pb2 shares faces with 2 Pb, edges with 4 Pb and 3 Re, and corners with 3 Pb and 3 Re. Through its 6 O, Re shares edges with 4 Pb, and corners with 7 Pb and 2 Re (Re–O–Re 139 to 149°).", "Without a U, the gap in r²SCAN of a compound with moments on an open d shell can be several times too narrow."]}, "run_times": {"relaxation_and_ground_state": ["The learned potential PET-MAD, first guess at the structure, which DFT may not use (16 atoms): 8 s on 4 vCPUs (AMD EPYC).", "r²SCAN single point, 2 runs (16 atoms): 18 s (135 k-points, light settings) and 19 s (45 k-points, spin-polarised) on 4 vCPUs (Intel Xeon).", "r²SCAN single point, 26 runs (spin-polarised): from 5 s (16 atoms, 135 k-points, light settings) to 2.7 min (64 atoms, 120 k-points) on 16 vCPUs, summing to 15 min.", "r²SCAN relaxation, 8 runs (spin-polarised): from 43 s (32 atoms, 240 k-points, 2 steps) to 3.8 min (64 atoms, 48 k-points, 7 steps) on 16 vCPUs, summing to 13 min.", "r²SCAN single point with band energies, 4 runs (64 atoms, spin-polarised): from 68 s (18 k-points, bands at 11 k-points) to 5.0 min (120 k-points, bands at 43 k-points) on 16 vCPUs (Intel Xeon), summing to 13 min.", "r²SCAN+SOC single point with band energies (64 atoms, 18 k-points, bands at 11 k-points): 4.0 min on 16 vCPUs (Intel Xeon).", "Together these used 12 vCPU-hours."]}}